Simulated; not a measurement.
{"formula": "BaMgTe2O7", "space_group": "Ama2", "property": "doping limits", "method": {"name": "r²SCAN supercells of the charged native defects, at one k-point, corrected for their size, and set against HSE06's band edges", "program": "VASP 6.6.1, with our DFT code for the band edges and the permittivity, and pydefect 0.10.1 for the correction", "known_error": "Where two crystals' limits differed by 0.75 eV or more, the one with the lower value had reached the higher measured carrier density in 26 of 26 p-type pairs, mostly against three oxides, and 36 of 47 n-type ones, and in wide gaps the limits can be too hopeful by 0.7 eV or more."}, "notes": ["A limit is the Fermi level at which the first of these native defects costs nothing, and says nothing of whether a dopant dissolves or is shallow.", "The remaining notes are on the crystal's structure and ground state.", "The gap in r²SCAN is typically 20 to 30% too narrow, by our tests."], "caution": "Some of these results are doubtful; see the notes after them.", "structure": {"cell": {"a": 5.579, "b": 15.279, "c": 7.324}, "sites": [["Ba", "4b", 0.25, 0.2088, 0], ["Mg", "4b", 0.25, 0.1175, 0.4856], ["Te", "4b", 0.25, 0.4221, 0.7383], ["Te", "4b", 0.25, 0.4263, 0.2553], ["O", "4a", 0, 0, 0.125], ["O", "4b", 0.25, 0.364, 0.4975], ["O", "4b", 0.25, 0.4857, 0.9641], ["O", "8c", 0.0057, 0.1439, 0.6879], ["O", "8c", 0.0061, 0.3444, 0.8089]], "relaxed_in": "r²SCAN", "starting_structure": "a measured one from the Crystallography Open Database"}, "values": {"host_band_gap_eV": 3.81, "p_type_limit_above_valence_band_eV": 1.45, "n_type_limit_below_conduction_band_eV": 0.14, "growth_for_these_limits": "the best for each doping", "are_only_lower_bounds": true}, "ground_state": {"method": "r²SCAN", "program": "our DFT code", "energy_above_hull_meV_per_atom": 0, "magnetic_order": "none"}, "notes_on_the_results": {"notes": ["The limits are from vacancies of Ba, Mg, Te and O; interstitial Ba, Mg, Te and O; the antisites Ba on Te, Ba on O, Mg on Te, Mg on O, Te on Ba, Te on Mg, Te on O, O on Ba, O on Mg and O on Te. Of the sites of O, only three were calculated. Net charges are in brackets, with any spin. The elements' usual charges are no guide here, so each is taken with its electrons paired at growing charges of both signs, up to one that is too great for it, and beyond 4 only as far as its ions' full charges lead. One that involves only Ba or Mg keeps its usual charge, though. Unpaired electrons are tried where one of those states has a level for them. A listed state needn't be the defect's stable one anywhere in the gap, and at a high charge may include carriers that the host traps beside it. A defect that rebuilds its bonds in a way that wasn't calculated may cost less, which would make a limit too hopeful. The supercell has 88 atoms, and its images lie 10.1 Å apart. There, at one mean-value k-point, away from Γ, VASP relaxed 302 defect structures with PBEsol, and then, with r²SCAN, each defect's best at each charge that it held. A relaxation stops, often at its first step in the second functional, once it is predicted to gain under 4 meV more in the first or 8 meV in the second, and that gain is counted. One that runs out of steps may have up to 50 meV left. The size correction (after Kumagai and Oba) uses a static permittivity of 9.1 to 18.9 by axis.", "Aligned by the mean electrostatic potential, HSE06's valence-band top lies 0.85 eV below r²SCAN's, and its conduction-band bottom 0.30 eV above r²SCAN's, whose gap is 2.66 eV with the supercell's settings. These values leave out spin–orbit coupling, which hardly changes the ground state's gap. The chemical potentials are bounded by the crystal's competing phases, calculated in our DFT code with r²SCAN at 0 K, and by O₂ at 1000 K and 1 bar, with free energies from CODATA and the NIST-JANAF tables. Any lower form of its own formula is ignored.", "p-type limit: 1.45 eV, counted from the valence-band top into the gap. With the Fermi level there, Te on Mg (2+) costs nothing. This is in the growth that favours p-type doping most, with chemical potentials, counted from the elements at 0 K, of −6.08 eV for Ba, −5.16 eV for Mg, −1.30 eV for Te and −1.10 eV for O, in equilibrium with O₂ gas at 1000 K and 1 bar, solid Mg₃TeO₆ from the Materials Project and solid Ba₂MgTeO₆ from OQMD. The limit depends on how stable solid Ba₂MgTeO₆ really is, for which only a predicted structure was used.", "In that growth, with the Fermi level at the valence-band top, the formation energies, in the order in which the donors would pin it, are −2.91 eV for Te on Mg (2+), −3.56 eV for Te on Mg (3+, spin 1/2), −2.12 eV for the O vacancy (2+), −4.21 eV for Te on Mg (4+), −1.24 eV for interstitial Mg (2+), −2.40 eV for Te on O (4+), −3.43 eV for Te on O (6+), −2.83 eV for Te on O (5+, spin 1/2), −2.07 eV for Mg on O (4+), −1.97 eV for interstitial Te (4+), −2.88 eV for interstitial Te (6+), −0.85 eV for Te on Ba (2+), −1.69 eV for interstitial Te (5+, spin 1/2), −0.78 eV for Mg on O (3+, spin 1/2), −0.19 eV for Te on Mg (+, spin 1/2), −0.15 eV for the O vacancy (+, spin 1/2), −0.42 eV for Te on O (3+, spin 1/2), −0.24 eV for Ba on O (4+), 0.19 eV for interstitial Te (3+, spin 1/2), 0.83 eV for Mg on O (2+), 1.26 eV for Ba on O (3+, spin 1/2), 1.26 eV for interstitial Te (2+), 1.29 eV for interstitial Ba (2+), 1.54 eV for interstitial O (2+), 1.57 eV for Te on O (2+), 3.79 eV for Ba on Te (4+), 3.93 eV for Mg on Te (4+, spin 1), 2.16 eV for Mg on Te (2+), 2.22 eV for Ba on Te (2+), 2.56 eV for Ba on O (2+), 2.66 eV for the Te vacancy (2+, spin 1), 4.02 eV for Mg on Te (3+, spin 1/2), 1.61 eV for Te on Ba (+, spin 1/2), 1.63 eV for interstitial Mg (+, spin 1/2), 3.22 eV for the Te vacancy (+, spin 1/2), 4.32 eV for interstitial O (+, spin 1/2), 4.36 eV for O on Mg (+, spin 1/2), 4.38 eV for Ba on Te (+, spin 1/2), 4.53 eV for Te on O (+, spin 1/2), 4.73 eV for Mg on Te (+, spin 1/2) and 6.75 eV for O on Ba (+, spin 1/2). Where a defect costs more at a greater charge, by these energies it never takes that charge with the Fermi level in the gap. For the Te vacancy (4+), a lower form of Ba on O (4+), a lower form of Mg on O (4+), Te on O (8+) and O on Te (2+) there is only a rough estimate from PBEsol, by which each would pin the Fermi level later. Te on Mg (2+) has 5 O at 1.96 to 2.09 Å, where Mg had 5 O at 2.01 to 2.05 Å, and lies 0.4 Å off the site.", "n-type limit: 0.14 eV, counted from the conduction-band bottom into the gap. With the Fermi level there, the Mg vacancy (2−) and the O vacancy (4−) cost nothing. This is in the growth that favours n-type doping most, with chemical potentials, counted from the elements at 0 K, of −6.06 eV for Ba, −5.20 eV for Mg, −1.28 eV for Te and −1.10 eV for O, in equilibrium with O₂ gas at 1000 K and 1 bar and solid Ba₂MgTeO₆ from OQMD.", "In that growth, with the Fermi level at the conduction-band bottom, the formation energies, in the order in which the acceptors would pin it, are −0.29 eV for the Mg vacancy (2−), −0.57 eV for the O vacancy (4−), −0.44 eV for Te on Mg (4−), −0.36 eV for interstitial O (4−), −0.10 eV for Mg on Te (4−), −0.03 eV for the Ba vacancy (2−), 0.02 eV for interstitial O (2−), 0.15 eV for interstitial O (3−, spin 1/2), 0.23 eV for the O vacancy (2−), 0.55 eV for Mg on Te (3−, spin 1/2), 1.15 eV for Te on Ba (4−), 0.66 eV for Te on Mg (2−), 1.65 eV for Ba on Te (4−), 2.14 eV for the Te vacancy (5−, spin 1/2), 2.74 eV for the Te vacancy (6−), 1.50 eV for Te on Ba (3−, spin 1/2), 4.01 eV for O on Te (8−), 3.13 eV for O on Te (6−), 2.39 eV for O on Ba (4−), 1.32 eV for Mg on Te (2−), 0.73 eV for interstitial O (−, spin 1/2), 3.09 eV for the Te vacancy (4−, spin 1), 3.46 eV for O on Te (4−), 2.68 eV for O on Mg (3−, spin 1/2), 2.73 eV for the Te vacancy (3−, spin 1/2), 2.11 eV for Te on Ba (2−), 4.52 eV for Mg on O (4−), 4.63 eV for interstitial Te (4−), 4.78 eV for Te on O (4−), 3.78 eV for O on Te (3−, spin 1/2), 2.61 eV for Ba on Te (2−), 5.44 eV for Ba on O (4−), 3.13 eV for the Te vacancy (2−, spin 1), 4.75 eV for interstitial Te (3−, spin 1/2), 3.27 eV for O on Ba (2−), 3.31 eV for O on Mg (2−), 5.09 eV for Te on O (3−, spin 1/2), 3.49 eV for O on Te (2−), 2.13 eV for the Mg vacancy (−, spin 1/2), 4.64 eV for Mg on O (2−), 4.96 eV for interstitial Te (2−), 5.28 eV for Te on O (2−), 2.71 eV for Te on Ba (−, spin 1/2), 2.88 eV for Mg on Te (−, spin 1/2), 6.16 eV for Ba on O (2−), 3.49 eV for the Ba vacancy (−, spin 1/2), 3.69 eV for O on Mg (−, spin 1/2), 3.94 eV for Ba on Te (−, spin 1/2), 4.12 eV for O on Te (−, spin 1/2), 4.80 eV for O on Ba (−, spin 1/2), 5.31 eV for the Te vacancy (−, spin 3/2), 5.77 eV for interstitial Te (−, spin 1/2) and 7.62 eV for Ba on O (−, spin 1/2). Where a defect costs more at a greater charge, by these energies it never takes that charge with the Fermi level in the gap. For a lower form of Ba on O (4−), a lower form of Mg on O (4−) and O on Mg (4−) there is only a rough estimate from PBEsol, by which each would pin the Fermi level later. Around the Mg vacancy (2−), its 5 nearest O (at first 2.01 to 2.05 Å away) move about 0.15 Å outwards.", "HSE06 often falls short in a gap this wide. DD-RSH-CAM, a hybrid whose exact exchange follows the crystal's screening in r²SCAN, puts the band edges 5.3 eV apart, by our DFT code and without spin–orbit coupling. In oxides that is often 0.5 eV or more too wide. With its edges in place of HSE06's, the same defects would give a p-type limit of 2.46 eV and an n-type limit of 0.62 eV. In our tests on four oxides and nitrides, published n-type limits lay within about 0.2 eV of DD-RSH-CAM's, and three p-type ones between the two hybrids'.", "The O vacancy (4+), the O vacancy (3+), interstitial O (4+), interstitial O (3+), Ba on Te (3+), Te on Ba (4+), Te on Ba (3+), O on Ba (2+), O on Mg (2+), O on Te (4+) and O on Te (3+) are left out, since each doesn't hold that charge here, and takes electrons from the valence band or from distant atoms. The O vacancy (−), the O vacancy (3−), Ba on Te (3−), Ba on O (3−), Mg on O (−), Mg on O (3−), Te on Mg (−), Te on Mg (3−), Te on O (−), O on Ba (3−) and O on Te (7−) are left out, since each doesn't hold that charge here, and gives electrons to the conduction band or to distant atoms. O on Te (5−) is left out, since it gave no energy, so a limit may in truth lie deeper in the gap. Whether a defect holds a charge was tested only in PBEsol or r²SCAN, so a state that is left out might be held with the Fermi level between r²SCAN's band edge and HSE06's. The n-type limit lies beyond r²SCAN's own band edge, so such a state could pin the Fermi level sooner. One of the runs for each of interstitial Te (2+), Ba on Te (4+), the Te vacancy (2−, spin 1), the Te vacancy (4−, spin 1), the Te vacancy (6−), the O vacancy (2−), Ba on Te (2−), Ba on Te (4−), Mg on Te (4−), O on Ba (4−), O on Mg (4−), O on Te (4−) and O on Te (6−) gave no usable energy, so a cheaper form may have been missed. A hole or an electron in a wide orbital that is made of a band's own states is taken to move with that band's edge from r²SCAN to HSE06. The formation energies above include that change, which is 0.85 eV for O on Ba (+, spin 1/2) and 0.85 eV for the Ba vacancy (−, spin 1/2).", "A self-trapped electron in the perfect crystal, which isn't counted here, costs nothing with the Fermi level 0.67 eV below the conduction-band bottom, so by this method it pins the Fermi level there first."]}, "run_times": {"this_property": ["Our DFT code, r²SCAN single point (22 atoms, 36 k-points): 17 s on 4 vCPUs (AMD EPYC).", "Our DFT code, HSE06 single point with band energies (22 atoms, 36 k-points, bands at 1 k-point): 2.0 min on 16 vCPUs (AMD EPYC).", "Our DFT code, r²SCAN single point with band energies (22 atoms, 64 k-points, bands at 4 k-points): 23 s on 4 vCPUs (AMD EPYC).", "Our DFT code, r²SCAN DFPT Γ-point phonons, permittivity and Born charges with their ground state (22 atoms, 48 k-points, further k-points of its own for the field's response): 2.4 min on 16 vCPUs (AMD EPYC).", "pydefect, finite-size charge corrections, 386 runs: 2 to 4 s each on 4 vCPUs, summing to 17 min.", "Our DFT code, r²SCAN DFPT permittivity and Born charges with their ground state (22 atoms, 48 k-points, further k-points of its own for the field's response): 36 s on 16 vCPUs (AMD EPYC).", "Our DFT code, RPA@r²SCAN dielectric matrix at one q-point with its ground state (22 atoms, 4 k-points, 1,302 empty bands, 150 eV screening cutoff): 49 s on 16 vCPUs (AMD EPYC).", "Our DFT code, DD-RSH-CAM single point (22 atoms, 36 k-points): 87 s on 16 vCPUs (AMD EPYC).", "Our DFT code, DD-RSH-CAM's screened stand-in single point with band energies (22 atoms, 36 k-points, bands at 1 k-point): 2.1 min on 16 vCPUs (AMD EPYC).", "Its runs, timed or not, include those on the perfect crystal, and any on an element, but not those behind its hull of competing phases."]}}